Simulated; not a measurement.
{"formula": "Cu2Th3S7", "space_group": "P6_3", "property": "electric field gradients and quadrupole couplings", "method": {"name": "r²SCAN", "program": "dft", "known_error": "In our tests on 74 crystals, 83 quadrupole couplings of various elements lay typically 10% from the measured ones, and within 25% four times in five, though small ones can be far off."}, "notes": ["The gradients are for atoms at rest. Vzz is the tensor's principal value of largest size. A coupling is the size of eQVzz/h, for the isotope's tabulated quadrupole moment Q (Stone, IAEA, INDC(NDS)-0833, 2021). A site's number counts its element's sites in the structure's order.", "Spin–orbit coupling is left out, which can move the gradients at and beside Th. In our tests it moved some heavy elements' by next to nothing, and Bi's in Bi₂Se₃ by over half.", "We haven't compared a gradient at Th with measurement, so the known error doesn't cover it.", "The remaining notes are on the crystal's structure and ground state.", "r²SCAN puts Cu's and Ag's filled d levels too high, so such a compound's gap is typically 0.6 to 1.1 eV too narrow, and can close."], "structure": {"cell": {"a": 9.995, "c": 5.825}, "sites": [["Cu", "2a", 0, 0, 0], ["Cu", "2b", "1/3", "2/3", 0.1411], ["Th", "6c", 0.149, 0.3812, 0.5247], ["S", "2b", "1/3", "2/3", 0.7495], ["S", "6c", 0.0867, 0.5727, 0.2716], ["S", "6c", 0.1026, 0.2548, 0.0095]], "relaxed_in": "r²SCAN", "starting_structure": "a guess, made by putting other elements into another crystal's structure, and relaxing or resizing it with learned potentials"}, "values": {"sites": {"Cu1": {"Vzz_1e21_V_per_m2": 8.75, "asymmetry": 0.0, "Vzz_axis": "along c", "isotope": "63Cu", "quadrupole_coupling_size_MHz": 46.6, "highest_NQR_line_MHz": 23.3}, "Cu2": {"Vzz_1e21_V_per_m2": -0.32, "asymmetry": 0.0, "Vzz_axis": "along c (towards a neighbouring S)", "isotope": "63Cu", "quadrupole_coupling_size_MHz": 1.71, "highest_NQR_line_MHz": 0.856}, "Th": {"Vzz_1e21_V_per_m2": 22.4, "asymmetry": 0.62, "isotope": "229Th", "quadrupole_coupling_size_MHz": 1684, "highest_NQR_line_MHz": 474}, "S1": {"Vzz_1e21_V_per_m2": 1.58, "asymmetry": 0.0, "isotope": "33S", "quadrupole_coupling_size_MHz": 2.65, "highest_NQR_line_MHz": 1.32}, "S2": {"Vzz_1e21_V_per_m2": 3.63, "asymmetry": 0.51, "isotope": "33S", "quadrupole_coupling_size_MHz": 6.08, "highest_NQR_line_MHz": 3.17}, "S3": {"Vzz_1e21_V_per_m2": -2.3, "asymmetry": 0.77, "isotope": "33S", "quadrupole_coupling_size_MHz": 3.87, "highest_NQR_line_MHz": 2.12}}}, "ground_state": {"method": "r²SCAN", "program": "dft", "energy_above_hull_meV_per_atom": 0, "magnetic_order": "none"}, "notes_on_the_results": {"notes": ["By Löwdin's projections, Cu1's d orbitals hold 9.74 electrons, and dxy + dx²−y² − (dxz + dyz)/2 − dz² is −0.11, with z along the axis of Vzz; Cu2's d orbitals hold 9.73 electrons, and dxy + dx²−y² − (dxz + dyz)/2 − dz² is −0.03, with z along the axis of Vzz. These counts move charge from anions to cations, so they compare only between sites with like neighbours, and to about 0.03 electron. A positive imbalance makes Vzz more positive, but uneven p orbitals, which aren't counted, often outweigh it."]}, "run_times": {"this_property": ["r²SCAN single point with electric field gradients (24 atoms, 112 k-points): 18 s on 16 vCPUs (Intel Xeon).", "r²SCAN single point (24 atoms, 112 k-points): 29 s on 16 vCPUs (Intel Xeon).", "Together these used 13 vCPU-minutes."]}}